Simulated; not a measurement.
{"formula": "CdNpTiO6", "space_group": "P-31c", "property": "magnetic ordering temperature, exchange couplings and magnons", "method": {"name": "r²SCAN+U (U = 1 eV on Np and 1.4 eV on Ti) fit to collinear orders' energies, with a classical Monte Carlo", "program": "The DFT code and UppASD 6.0.2", "known_error": "Our tests had too few crystals with such spins to give its error."}, "notes": ["These values belong to the calculated collinear order, which may well not be the real one, and another order would have others.", "The couplings are from the energies of collinear orders, with the relaxed crystal held. 11 runs were made, in cells of up to 36 atoms. The k-meshes have 24 to 48 points.", "The Curie–Weiss temperature is much rougher than an ordering temperature, and can have the wrong sign where couplings compete.", "With the same couplings, quantum spins S would have mean-field and Curie–Weiss temperatures (S + 1)/S times as large as these classical ones.", "With a U the couplings and magnons may still be too strong. Classical spins order too low, which can hide that in the temperature.", "The remaining notes are on the crystal's structure and ground state.", "The ground state's moments on neptunium are the spins alone, without the orbital moments that spin–orbit coupling brings. The real moments on neptunium, and their order, may be quite different, or they may vanish.", "r²SCAN+U can choose the wrong magnetic order, or give one to a crystal that really has none."], "caution": "The crystal's structure or ground state is in some doubt; see the notes after the results.", "structure": {"cell": {"a": 5.378, "c": 9.377}, "sites": [["Cd", "2b", 0, 0, 0], ["Np", "2c", "1/3", "2/3", 0.25], ["Ti", "2d", "2/3", "1/3", 0.25], ["O", "12i", 0.0127, 0.3677, 0.6385]], "relaxed_in": "r²SCAN+U (U = 1 eV on Np and 1.4 eV on Ti)", "starting_structure": "a calculated one from the Alexandria database"}, "values": {"curie_temperature_K": null}, "ground_state": {"method": "r²SCAN+U", "program": "dft", "energy_above_hull_meV_per_atom": 40, "magnetic_order": "ferromagnetic", "kind_of_order_is_decided_in_this_method": false}, "notes_on_the_results": {"notes": ["Because of the f moments of Np, none of the figures below is given as a value.", "They are fitted to E = −Σ J e·e over pairs of unit vectors, so a positive J favours parallel spins. There are 4 couplings, out to 9.4 Å, which take in those of longer bonds. The fit has no separate term for one bond within that reach, at 9.32 Å, so its coupling is either missing or taken in by others. The fit misses the energies by 0.00 meV per spin, where those energies span 0.12 meV per spin. The spins are Np 1.0 μB, by the orders' net moments. Spin–orbit coupling is left out, and the functional describes the f moments of Np badly, so what follows may be far from the truth.", "The chief couplings in meV, each with the first atom's number of such neighbours: Np–Np +0.03 (6 at 5.38 Å), +0.01 (6 at 5.62 Å), 0.00 (6 at 7.78 Å), 0.00 (2 at 9.38 Å).", "All of one atom's couplings add up to: Np +0.17 meV.", "In the model this order is stable against every small turn, so no spiral, canting or other order lies lower.", "In a classical Monte Carlo (UppASD) it orders at 0.47 K, against 0.67 K in mean field. The Curie–Weiss temperature is +0.67 K for these classical spins.", "Magnons, by UppASD's linear spin-wave theory without anisotropy: their band is 0.50 meV wide, and the stiffness D of ħω = Dq² is 1.2 meV Å², the geometric mean of three principal values that run from 0.40 to 2.1. That is an exchange stiffness A of 0.00 pJ/m.", "The remaining notes are on the crystal's structure and ground state.", "The magnetic order is undecided, since the lowest states are too close to rank with confidence.", "The gap depends on the order: in r²SCAN+U and on the same k-points, another state, with opposed spins and no net moment, has a gap that is 0.12 eV wider."]}, "run_times": {"this_property": ["r²SCAN+U single point, 2 runs (18 atoms, 48 k-points, spin-polarised): 43 to 47 s each on 4 vCPUs (Intel Xeon).", "r²SCAN+U single point, 9 runs (36 atoms, spin-polarised): from 35 s (48 k-points) to 54 s (24 k-points) on 16 vCPUs (Intel Xeon), summing to 6.5 min.", "UppASD, classical Heisenberg Monte Carlo temperature scan with the model's ground state and spin waves (2 spins and 20 couplings per cell, supercells of some thousands of spins): 20 s on 16 vCPUs (AMD EPYC).", "Together these used 1.9 vCPU-hours."]}}